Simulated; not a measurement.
{"material": "amorphous Si₃₇Hf₃₆Zr₂₇ oxide", "family": "amorphous high-κ oxides", "design": {"base": "Hf", "second": "Zr", "second_percent": 27, "third": "Si", "third_percent": 37, "fourth": null, "fourth_percent": 0, "nitrogen": 0}, "nominal_atomic_percent": {"Hf": 12.0, "O": 66.67, "Si": 12.33, "Zr": 9.0}, "method": "One cell of this glass, which learned potentials quenched from the melt and DFT then relaxed. One cell's values scatter about the glass's. Springs kept the hot anions from pairing. So fast a quench leaves more disorder than a real glass has, and the composition may really crystallise or unmix. VASP then calculated the cells in r²SCAN+rVV10 at one k-point, without spin. A cell counts as relaxed if no force is over 0.15 eV/Å. A learned potential proposes how the ions follow a strain or a field, and directions in which it slides are pinned. That can leave one cell's modulus a fifth too high. The moduli are Voigt's averages, an upper bound. Neighbours are counted within 1.32 times the cation's usual distance to its three nearest anions, and their means are over the cations. The mean bond length averages each kind of bond's median. The formation energy is from the elements' crystals and molecules, whose runs had their own cutoff and k-meshes, with no correction. The electrons' responses are plain r²SCAN's. The spectrum is of independent electrons on a finer mesh, with the empty bands raised by HSE06's shift. Tauc's line is fitted where α is 30,000 to 200,000 per cm, and no gap is given where it ends well below the cells' lowest transitions. The index is at 633 nm, from ε∞ in a finite field, with that spectrum's dispersion.", "check_against_measurements": {"summary": "Against measurements on dense films and bulk glasses of oxides and oxynitrides, this method's mean error, and its root-mean-square error in a change, were: density 1% low and 5% (45 cases); Young's modulus 18% low and 21% (29 cases); index 1% high and 3% (34 cases); dielectric constant κ 3% low and 37% (76 cases); Tauc gap 13% low and 23% (31 cases, and 1 with no value). Over amorphous materials of all sorts, they were 1% high and 2% for 50 bond lengths, and 1% high and 13% for 53 coordination numbers. No formation energy or thermal conductivity was compared.", "properties": {"density": {"bar": "met", "least_change_taken_as_resolved": "12%"}, "Young's modulus": {"bar": "missed, with an error in a change of 21% (23% among films), against a bar of 11% and 64% for predicting no change", "least_change_taken_as_resolved": "26%"}, "refractive index": {"bar": "missed, with an error in a change of 4.1% among films, against a bar of 3.5% and 19% for predicting no change", "least_change_taken_as_resolved": "7%"}, "dielectric constant κ": {"bar": "missed, with an error in a change of 37% (45% among films), against a bar of 15% and 90% for predicting no change", "least_change_taken_as_resolved": "57%"}, "Tauc gap": {"bar": "missed, with an error in a change of 23%, against a bar of 9% and 39% for predicting no change", "least_change_taken_as_resolved": "26%"}, "mean bond length": {"bar": "missed, with an error in a change of 2.7% among films, against a bar of 2% and 22% for predicting no change", "least_change_taken_as_resolved": "4%"}, "mean coordination number": {"bar": "missed, with an error in a change of 13% (15% among films), against a bar of 10% and 69% for predicting no change", "least_change_taken_as_resolved": "17%"}}}, "atoms_in_the_cell": {"Hf": 12, "O": 68, "Si": 13, "Zr": 9}, "density_g_per_cm3": 5.576, "youngs_modulus_gpa": 102.994, "mean_coordination": 5.235, "mean_bond_length_angstrom": 1.966, "formation_energy_ev_per_atom": -3.367, "bulk_modulus_gpa": 79.029, "shear_modulus_gpa": 40.144, "failures": [], "structure_from_the_learned_potential": {"cubic_cell_side_angstrom": 10.972, "positions_angstrom": {"Hf": [[3.423, 7.657, 2.792], [2.061, 7.297, 10.592], [6.01, 6.41, 4.296], [10.707, 2.914, 4.94], [7.208, 7.103, 9.02], [8.753, 0.785, 6.66], [1.777, 2.16, 1.189], [10.945, 9.988, 0.046], [9.728, 5.891, 7.015], [7.444, 2.822, 4.032], [7.213, 6.842, 1.089], [10.629, 8.84, 7.928]], "O": [[5.605, 1.99, 4.194], [10.874, 1.408, 6.394], [5.053, 3.973, 0.941], [9.583, 10.042, 6.768], [8.909, 1.637, 4.877], [5.409, 10.621, 10.712], [9.89, 0.625, 2.608], [3.487, 1.278, 1.894], [3.468, 3.247, 4.983], [4.784, 2.028, 6.829], [1.233, 0.402, 0.485], [3.635, 0.55, 4.996], [7.583, 7.167, 3.044], [9.43, 9.485, 1.3], [4.303, 1.498, 9.31], [6.16, 8.367, 4.884], [3.561, 8.633, 10.3], [6.627, 2.035, 10.397], [6.196, 8.166, 10.883], [2.646, 6.09, 9.176], [7.289, 3.33, 6.06], [1.455, 2.328, 3.417], [6.5, 0.38, 8.369], [3.191, 9.317, 3.955], [4.446, 9.153, 1.696], [6.698, 5.532, 10.565], [3.981, 6.505, 4.263], [2.062, 5.04, 6.989], [6.143, 10.561, 3.386], [10.268, 4.037, 6.425], [9.103, 7.547, 8.094], [9.42, 1.13, 0.011], [8.014, 2.4, 1.952], [0.835, 5.635, 0.001], [2.226, 3.342, 10.669], [0.507, 8.386, 9.82], [10.532, 5.21, 8.857], [10.839, 9.159, 3.418], [0.42, 7.242, 7.017], [1.574, 7.186, 3.527], [5.578, 5.404, 6.141], [6.869, 4.66, 3.633], [1.28, 8.446, 1.326], [6.972, 10.577, 5.99], [1.231, 4.492, 4.49], [4.65, 9.887, 7.155], [7.716, 5.328, 7.912], [8.702, 7.125, 10.657], [7.984, 5.911, 5.542], [5.324, 6.866, 8.51], [10.401, 6.343, 4.996], [10.704, 10.645, 9.126], [10.311, 6.735, 2.167], [2.338, 2.377, 7.915], [10.748, 2.828, 1.402], [8.442, 9.727, 3.949], [3.113, 4.239, 2.547], [1.552, 10.106, 7.194], [5.301, 6.259, 2.206], [3.202, 6.329, 1.108], [9.386, 3.818, 3.77], [3.004, 7.576, 6.404], [4.259, 4.071, 8.417], [8.82, 1.721, 8.378], [0.111, 2.474, 9.28], [6.96, 8.855, 8.097], [8.906, 3.616, 10.341], [8.408, 5.137, 1.464]], "Si": [[5.741, 0.89, 9.733], [4.412, 1.967, 5.276], [2.392, 3.582, 3.839], [9.525, 2.233, 9.713], [6.925, 9.727, 4.498], [3.957, 2.54, 8.131], [0.412, 7.858, 2.599], [9.507, 1.814, 1.537], [6.212, 10.057, 7.431], [9.568, 10.007, 2.835], [4.181, 5.099, 1.628], [7.082, 4.851, 6.487], [4.882, 9.13, 0.083]], "Zr": [[9.871, 5.477, 10.889], [0.886, 0.965, 7.994], [9.042, 5.778, 3.571], [6.987, 3.703, 0.427], [1.467, 4.358, 9.093], [4.228, 10.907, 3.03], [3.984, 5.915, 7.563], [3.103, 9.538, 6.055], [1.491, 6.305, 5.547]]}}, "structure_relaxed_by_dft": {"cubic_cell_side_angstrom": 10.956, "positions_angstrom": {"Hf": [[3.428, 7.646, 2.796], [2.053, 7.312, 10.56], [5.994, 6.373, 4.306], [10.696, 2.888, 4.92], [7.209, 7.09, 9.014], [8.702, 0.816, 6.655], [1.788, 2.162, 1.182], [10.904, 9.994, 0.056], [9.718, 5.877, 7.006], [7.44, 2.8, 4.01], [7.216, 6.853, 1.107], [10.605, 8.835, 7.911]], "O": [[5.596, 1.954, 4.17], [10.832, 1.409, 6.382], [5.05, 3.967, 0.954], [9.526, 10.054, 6.795], [8.889, 1.612, 4.844], [5.43, 10.611, 10.694], [9.891, 0.619, 2.607], [3.494, 1.291, 1.888], [3.475, 3.253, 4.953], [4.796, 2.049, 6.814], [1.234, 0.408, 0.47], [3.618, 0.556, 4.995], [7.57, 7.156, 3.068], [9.388, 9.454, 1.319], [4.316, 1.497, 9.293], [6.142, 8.335, 4.894], [3.552, 8.647, 10.275], [6.644, 2.04, 10.383], [6.184, 8.151, 10.877], [2.634, 6.108, 9.145], [7.293, 3.283, 6.049], [1.451, 2.306, 3.422], [6.516, 0.39, 8.344], [3.199, 9.304, 3.952], [4.436, 9.148, 1.693], [6.694, 5.536, 10.557], [3.957, 6.464, 4.266], [2.058, 5.03, 6.967], [6.156, 10.518, 3.367], [10.26, 4.031, 6.403], [9.079, 7.538, 8.071], [9.425, 1.119, 0.013], [8.007, 2.384, 1.946], [0.855, 5.635, 0.009], [2.247, 3.342, 10.646], [0.483, 8.387, 9.807], [10.53, 5.217, 8.848], [10.841, 9.156, 3.421], [0.419, 7.241, 6.997], [1.577, 7.17, 3.508], [5.574, 5.364, 6.144], [6.85, 4.637, 3.615], [1.27, 8.45, 1.318], [6.941, 10.559, 5.976], [1.222, 4.483, 4.475], [4.623, 9.896, 7.161], [7.716, 5.3, 7.911], [8.695, 7.117, 10.643], [7.971, 5.867, 5.537], [5.321, 6.844, 8.509], [10.386, 6.338, 4.986], [10.679, 10.637, 9.119], [10.288, 6.731, 2.168], [2.335, 2.348, 7.885], [10.747, 2.827, 1.407], [8.45, 9.698, 3.986], [3.082, 4.237, 2.519], [1.509, 10.076, 7.163], [5.292, 6.259, 2.21], [3.199, 6.344, 1.096], [9.365, 3.797, 3.764], [3.003, 7.568, 6.391], [4.207, 4.076, 8.413], [8.804, 1.746, 8.374], [0.124, 2.479, 9.273], [6.925, 8.834, 8.087], [8.91, 3.617, 10.349], [8.387, 5.142, 1.476]], "Si": [[5.758, 0.897, 9.715], [4.41, 1.97, 5.264], [2.384, 3.577, 3.822], [9.523, 2.24, 9.705], [6.92, 9.693, 4.504], [3.948, 2.535, 8.117], [0.412, 7.853, 2.592], [9.504, 1.809, 1.54], [6.193, 10.045, 7.419], [9.552, 9.989, 2.851], [4.166, 5.103, 1.615], [7.079, 4.803, 6.494], [4.878, 9.13, 0.082]], "Zr": [[9.877, 5.475, 10.876], [0.867, 0.956, 7.978], [9.029, 5.757, 3.565], [6.98, 3.711, 0.429], [1.489, 4.353, 9.067], [4.239, 10.902, 3.029], [3.974, 5.933, 7.541], [3.086, 9.536, 6.045], [1.486, 6.296, 5.523]]}}, "run_times": ["melt and quench on the learned potential PET-MAD-S 1.6 (with VASP's single points, to correct its pressure), 6 runs (99 to 102 atoms): 6,014 to 6,868 s each on 4 vCPUs (AMD EPYC).", "r²SCAN+rVV10 relaxation in VASP, 6 runs (99 to 102 atoms): 205 to 363 s each on 16 vCPUs (AMD EPYC, Intel Xeon).", "r²SCAN response to a field in VASP, 4 runs (99 to 102 atoms): 713 to 1,386 s each on 16 vCPUs (AMD EPYC, Intel Xeon).", "r²SCAN+rVV10 force constants in VASP, 4 runs (99 to 102 atoms): 366 to 1,478 s each on 16 vCPUs (AMD EPYC).", "r²SCAN+rVV10 elastic constants in VASP, 6 runs (99 to 102 atoms): 659 to 1,169 s each on 16 vCPUs (AMD EPYC, Intel Xeon).", "HSE06 levels in VASP, 4 runs (99 to 102 atoms): 84 to 389 s each on 16 vCPUs (AMD EPYC).", "r²SCAN optical spectrum in VASP, 4 runs (99 to 102 atoms): 334 to 782 s each on 16 vCPUs (Intel Xeon)."]}